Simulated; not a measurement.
{"material": "amorphous SiO₂/largely crystalline HfO₂ with an oxide layer of 50% Ge and 50% Ra", "family": "dipole layers between amorphous silica and largely crystalline hafnia", "design": {"dopant": "Ra", "codopant": "Ge", "share": 50}, "added_cations_1e14_per_cm2": {"Ge": 3.63, "Ra": 3.63}, "method": "Learned potentials made this structure. NEP89 quenched the two films, and PET-MAD relaxed them, and then, with every mass set to 25 u, melted the middle of the stack at 5000 K, held it at 3200 K for 4.5 ps, cooled it to 1400 K in 9 ps and then to 100 K, and relaxed it. r²SCAN at 500 eV (PAW, Γ point, dipole correction) then relaxed it for up to 12 steps, towards 0.12 eV/Å. Atoms tagged 0 stayed where the potentials put them, and those tagged 2 moved as one body. The undoped stacks' and crystalline oxides' values were calculated beforehand in the DFT code, with the same PAW files. A threshold shift is the vacuum step of a blank, which is the same stack with a layer of HfO₂, less this stack's.", "check_against_measurements": "This method missed its check: for six elements, differences between mean shifts were 0.32 V off, where 0.25 was allowed and predicting no change gives 0.44. That supports a large change's direction, and not its size. The other quantities are unchecked. No measured shift was compared for Ge. No measured shift was compared for Ra.", "limits": "There is no silicon channel, gate metal or fixed charge, and the layer was put at the interface by hand. The potentials have no explicit long-range electrostatics. PET-MAD's energies favour large dipoles more than r²SCAN's do, so it probably exaggerates differences between layers. The slab's free faces can set its gap. The melt's height is fixed by an assumed volume for each oxide, which the added thickness mostly repeats.", "note": "This is one small glass. Its step scatters from glass to glass by 0.6 to 1.2 V, depending on the layer, so only the mean of many is a prediction. A state's shares are as the DFT code divides it among the atoms, and another division would give other shares.", "zero_of_the_shifts": "The blank only adds HfO₂ to HfO₂, which should shift nothing, yet its vacuum step lies 0.26 ± 0.05 V from that of the stack with no layer, for an unknown cause. So the zero of these shifts is unsure by about that much, and those from the blank were mostly more negative than the measured ones.", "threshold_shift_of_all_cells_V": {"mean": -0.895, "standard_error": 0.082, "cells": 118, "mean_from_the_stack_with_no_layer": -0.644}, "r2SCAN": {"vacuum_step_hafnia_less_silica_eV": 0.405, "slab_gap_eV": 3.079, "highest_filled_state_shares": {"Si": 0.0, "O": 0.94, "Hf": 0.04, "Ra": 0.02, "Ge": 0.0}, "lowest_empty_state_shares": {"Si": 0.12, "O": 0.62, "Hf": 0.01, "Ra": 0.02, "Ge": 0.23}, "threshold_shift_V": -1.672, "largest_force_left_eV_per_angstrom": 0.222, "dopants": {"Ge": {"effective_coordination_number": 3.93, "oxygen_bond_angstrom": 1.769, "share_of_its_oxygens_on_Si": 0.36, "share_of_its_oxygens_on_Hf": 0.36}, "Ra": {"effective_coordination_number": 6.16, "oxygen_bond_angstrom": 2.803, "share_of_its_oxygens_on_Si": 0.2, "share_of_its_oxygens_on_Hf": 0.65}}, "Si_O_Si_bridges": 45, "oxygens_on_one_Si": 6, "O_O_bonds": 0}, "structure_from_the_learned_potentials": {"cell_angstrom": [10.5, 10.5, 30.0], "elements": "Si O Si O O O O O O Si O O Si O O O Si O O O Si O O O Si O O O O O Si O Si Si Si Si Si Si O O O O O Si Si O O O Si O O Si O Si Si O O Si O Si O O O O Si O O O O O Si O O O O Hf O O O O Hf O O Hf O Hf Hf O O O O O Hf O Hf O Hf O Hf Hf Hf O Hf O Hf O Hf O Hf O O Hf O O Hf O Hf O O O O O O Hf Hf Hf Hf O O O O Hf O O O O O O O O O Hf O O O Ra O Ra O Ra O O Ra O Ge O Ge Ge O Ge O O O O", "tags": "11010110011110111000000011111010111100011100100100101001100110111001000112222112122212121111211211121212221122211211221112111221122222221111221211111111111111111111", "positions_angstrom": [[7.972, 7.336, 12.751], [8.57, 2.406, 13.194], [9.562, 9.841, 6.769], [0.453, 8.912, 11.754], [8.583, 8.67, 6.161], [9.43, 6.673, 12.983], [0.864, 2.48, 13.518], [3.155, 3.699, 8.324], [9.185, 4.072, 6.064], [2.993, 5.873, 11.751], [3.635, 0.898, 9.511], [9.884, 0.831, 11.293], [7.755, 8.398, 9.953], [2.905, 9.26, 8.057], [3.426, 9.08, 10.598], [7.026, 6.735, 13.946], [2.775, 10.03, 9.462], [1.441, 1.63, 7.76], [7.373, 2.01, 6.244], [2.531, 6.176, 7.774], [7.741, 3.559, 6.695], [5.068, 5.57, 8.054], [2.299, 7.861, 5.834], [6.284, 1.317, 8.515], [3.624, 2.342, 10.233], [1.982, 2.794, 10.095], [9.24, 9.073, 9.9], [3.719, 4.724, 12.629], [6.658, 0.783, 12.628], [8.574, 0.166, 7.786], [6.596, 9.761, 12.165], [7.752, 3.458, 8.351], [3.699, 8.821, 12.155], [6.601, 2.686, 9.355], [4.213, 3.232, 13.015], [7.106, 2.311, 12.404], [7.122, 0.737, 7.259], [2.515, 6.272, 6.156], [0.587, 4.054, 7.78], [2.616, 9.664, 13.059], [3.778, 2.19, 11.848], [3.35, 5.622, 10.185], [2.121, 0.061, 5.856], [1.067, 1.28, 6.191], [1.038, 9.293, 13.197], [4.037, 5.784, 5.68], [10.129, 0.573, 5.857], [1.195, 10.281, 9.734], [3.575, 5.255, 8.608], [0.416, 9.106, 7.281], [5.882, 3.168, 13.101], [7.108, 8.424, 6.86], [1.393, 6.026, 12.053], [5.492, 5.781, 6.494], [1.964, 9.177, 6.731], [6.738, 9.53, 10.566], [5.146, 9.282, 12.691], [1.657, 3.068, 8.496], [7.347, 8.009, 8.42], [0.501, 6.439, 13.372], [7.681, 7.188, 11.106], [6.373, 9.893, 6.701], [3.623, 7.232, 12.383], [5.06, 3.119, 9.806], [10.408, 9.922, 10.615], [0.985, 2.749, 5.482], [1.237, 5.369, 5.608], [7.334, 2.616, 10.822], [6.233, 7.219, 6.228], [6.572, 4.59, 6.168], [0.334, 4.105, 6.179], [0.96, 7.919, 14.035], [9.351, 6.648, 18.84], [2.403, 8.169, 22.698], [0.64, 3.235, 24.513], [4.152, 7.055, 22.984], [5.897, 5.649, 22.499], [2.406, 1.482, 18.817], [4.114, 1.534, 20.801], [7.656, 0.428, 24.45], [5.908, 0.143, 20.358], [4.148, 3.239, 24.511], [0.646, 0.426, 24.455], [4.145, 1.804, 22.986], [0.662, 1.538, 20.789], [0.652, 7.052, 22.991], [9.415, 5.361, 20.384], [7.643, 3.238, 24.509], [9.48, 3.94, 18.751], [7.571, 7.556, 16.759], [0.659, 9.506, 20.47], [2.378, 4.002, 18.81], [9.394, 4.388, 24.086], [5.91, 1.559, 18.906], [5.928, 5.43, 20.392], [2.39, 0.392, 22.501], [9.39, 0.063, 20.34], [2.544, 9.237, 18.764], [7.731, 2.726, 19.109], [2.394, 4.387, 24.086], [2.401, 0.123, 20.357], [5.895, 2.92, 22.691], [0.67, 7.94, 19.016], [4.144, 5.679, 24.452], [0.642, 1.802, 22.984], [4.158, 8.487, 24.513], [7.612, 7.969, 18.977], [0.662, 6.724, 20.781], [5.897, 4.389, 24.08], [7.651, 8.488, 24.511], [5.902, 8.172, 22.689], [4.168, 8.078, 19.335], [0.653, 4.207, 20.624], [9.395, 5.648, 22.505], [2.405, 5.362, 20.4], [7.606, 9.468, 20.466], [9.405, 9.64, 24.082], [9.405, 8.17, 22.697], [4.199, 4.258, 20.554], [0.942, 3.08, 16.358], [9.448, 1.423, 18.784], [0.656, 8.485, 24.518], [2.543, 6.711, 18.893], [4.08, 2.787, 19.131], [0.711, 2.795, 19.151], [7.647, 1.804, 22.98], [5.904, 9.637, 24.081], [7.632, 6.782, 20.77], [5.76, 9.296, 18.696], [5.899, 0.395, 22.499], [7.643, 5.68, 24.458], [7.651, 7.055, 22.985], [4.148, 0.428, 24.454], [2.393, 2.916, 22.701], [9.4, 0.395, 22.494], [2.388, 5.644, 22.503], [0.756, 7.828, 17.061], [4.17, 9.508, 20.741], [4.162, 6.767, 20.9], [9.36, 9.17, 18.733], [0.646, 5.677, 24.463], [2.403, 9.638, 24.086], [7.699, 1.497, 20.792], [9.394, 2.922, 22.692], [0.014, 10.448, 13.78], [4.65, 0.114, 16.185], [4.855, 7.906, 15.689], [2.742, 6.216, 16.156], [5.804, 6.783, 18.896], [10.426, 10.223, 16.519], [3.474, 2.876, 14.417], [5.962, 4.121, 18.709], [9.33, 5.019, 16.273], [5.87, 5.293, 15.956], [10.081, 1.5, 12.905], [0.736, 5.441, 14.568], [6.338, 7.032, 15.63], [5.92, 3.838, 16.929], [7.659, 4.216, 20.531], [1.845, 2.322, 15.07], [7.445, 2.978, 16.909], [7.811, 8.97, 12.924], [4.445, 2.914, 17.0], [2.214, 0.697, 15.565]]}, "structure_after_r2SCAN": {"cell_angstrom": [10.5, 10.5, 30.0], "elements": "Si O Si O O O O O O Si O O Si O O O Si O O O Si O O O Si O O O O O Si O Si Si Si Si Si Si O O O O O Si Si O O O Si O O Si O Si Si O O Si O Si O O O O Si O O O O O Si O O O O Hf O O O O Hf O O Hf O Hf Hf O O O O O Hf O Hf O Hf O Hf Hf Hf O Hf O Hf O Hf O Hf O O Hf O O Hf O Hf O O O O O O Hf Hf Hf Hf O O O O Hf O O O O O O O O O Hf O O O Ra O Ra O Ra O O Ra O Ge O Ge Ge O Ge O O O O", "tags": "11010110011110111000000011111010111100011100100100101001100110111001000112222112122212121111211211121212221122211211221112111221122222221111221211111111111111111111", "positions_angstrom": [[8.096, 7.133, 12.697], [8.681, 2.376, 13.083], [9.562, 9.841, 6.769], [0.484, 8.795, 11.633], [8.583, 8.67, 6.161], [9.575, 6.523, 12.916], [0.932, 2.315, 13.532], [3.155, 3.699, 8.324], [9.185, 4.072, 6.064], [3.121, 5.79, 11.74], [3.674, 0.914, 9.397], [9.922, 0.766, 11.205], [7.848, 8.333, 9.939], [2.905, 9.26, 8.057], [3.641, 9.057, 10.494], [7.121, 6.448, 13.794], [2.863, 10.023, 9.457], [1.441, 1.63, 7.76], [7.373, 2.01, 6.244], [2.531, 6.176, 7.774], [7.741, 3.559, 6.695], [5.068, 5.57, 8.054], [2.299, 7.861, 5.834], [6.284, 1.317, 8.515], [3.656, 2.331, 10.164], [2.001, 2.782, 10.083], [9.312, 9.034, 9.776], [3.804, 4.592, 12.601], [6.872, 0.654, 12.632], [8.574, 0.166, 7.786], [6.723, 9.632, 12.211], [7.752, 3.458, 8.351], [3.832, 8.742, 12.057], [6.616, 2.674, 9.353], [4.299, 3.069, 12.943], [7.208, 2.202, 12.365], [7.122, 0.737, 7.259], [2.515, 6.272, 6.156], [0.587, 4.054, 7.78], [2.674, 9.565, 12.84], [3.841, 2.075, 11.75], [3.452, 5.568, 10.172], [2.121, 0.061, 5.856], [1.067, 1.28, 6.191], [1.109, 9.203, 13.061], [4.037, 5.784, 5.68], [10.129, 0.573, 5.857], [1.296, 10.267, 9.753], [3.575, 5.255, 8.608], [0.416, 9.106, 7.281], [5.954, 3.033, 13.007], [7.108, 8.424, 6.86], [1.532, 6.021, 11.916], [5.492, 5.781, 6.494], [1.964, 9.177, 6.731], [6.846, 9.436, 10.606], [5.236, 9.22, 12.701], [1.657, 3.068, 8.496], [7.347, 8.009, 8.42], [0.662, 6.336, 13.28], [7.832, 7.088, 11.034], [6.373, 9.893, 6.701], [3.818, 7.149, 12.287], [5.085, 3.141, 9.77], [10.463, 9.862, 10.549], [0.985, 2.749, 5.482], [1.237, 5.369, 5.608], [7.373, 2.512, 10.776], [6.233, 7.219, 6.228], [6.572, 4.59, 6.168], [0.334, 4.105, 6.179], [1.046, 7.84, 13.908], [10.149, 5.869, 18.486], [3.256, 7.372, 22.3], [1.493, 2.439, 24.115], [5.005, 6.259, 22.586], [6.75, 4.852, 22.101], [3.303, 0.71, 18.366], [4.947, 0.748, 20.421], [8.509, -0.368, 24.052], [6.752, -0.654, 19.98], [5.001, 2.443, 24.113], [1.499, -0.37, 24.057], [4.999, 1.008, 22.588], [1.508, 0.776, 20.331], [1.505, 6.256, 22.593], [10.252, 4.567, 19.999], [8.497, 2.442, 24.111], [10.256, 3.159, 18.423], [8.303, 6.957, 16.429], [1.544, 8.75, 20.094], [3.272, 3.248, 18.414], [10.247, 3.591, 23.688], [6.737, 0.774, 18.544], [6.751, 4.624, 20.019], [3.243, -0.405, 22.103], [10.263, -0.671, 19.969], [3.413, 8.501, 18.322], [8.562, 1.936, 18.726], [3.247, 3.591, 23.688], [3.256, -0.643, 19.943], [6.749, 2.123, 22.293], [1.524, 7.22, 18.632], [4.997, 4.882, 24.054], [1.495, 1.005, 22.586], [5.011, 7.691, 24.115], [8.436, 7.217, 18.766], [1.496, 5.946, 20.396], [6.75, 3.592, 23.682], [8.504, 7.691, 24.112], [6.755, 7.375, 22.291], [5.043, 7.274, 18.825], [1.51, 3.439, 20.158], [10.248, 4.851, 22.107], [3.245, 4.6, 20.002], [8.463, 8.704, 20.208], [10.258, 8.844, 23.684], [10.258, 7.373, 22.299], [5.03, 3.468, 20.22], [1.542, 2.695, 16.363], [10.23, 0.622, 18.348], [1.51, 7.688, 24.12], [3.338, 5.961, 18.5], [4.942, 2.019, 18.78], [1.538, 2.066, 18.632], [8.5, 1.007, 22.582], [6.758, 8.841, 23.683], [8.469, 5.986, 20.442], [6.706, 8.496, 18.383], [6.752, -0.401, 22.101], [8.496, 4.884, 24.06], [8.505, 6.258, 22.587], [5.002, -0.368, 24.056], [3.246, 2.119, 22.303], [10.253, -0.402, 22.096], [3.241, 4.847, 22.105], [1.457, 7.132, 16.71], [5.009, 8.708, 20.273], [5.009, 6.005, 20.46], [10.179, 8.379, 18.483], [1.499, 4.88, 24.065], [3.256, 8.841, 23.688], [8.561, 0.726, 20.408], [10.247, 2.126, 22.294], [0.03, 10.315, 13.62], [4.499, -0.651, 16.141], [5.347, 7.063, 16.137], [3.243, 5.187, 15.933], [6.717, 5.964, 18.517], [10.258, 9.219, 16.124], [3.58, 2.604, 14.308], [6.716, 3.322, 18.333], [9.848, 4.516, 16.102], [6.751, 4.566, 15.679], [10.142, 1.392, 12.843], [1.034, 5.249, 14.33], [6.858, 6.373, 15.63], [6.699, 3.032, 16.558], [8.46, 3.434, 20.147], [2.033, 1.851, 14.927], [8.249, 2.23, 16.546], [7.888, 8.765, 12.956], [5.236, 2.107, 16.572], [2.171, 0.174, 15.25]]}, "run_times": ["melt and quench of 2 cells with the learned potential PET-MAD, 64 runs (164 atoms): 2,034 to 4,594 s each on 4 vCPUs (AMD EPYC, Intel Xeon).", "r²SCAN relaxation, 128 runs (164 atoms): 271 to 3,019 s each on 16 vCPUs (AMD EPYC, Intel Xeon).", "HSE06 single point, 4 runs (164 atoms): 438 to 837 s each on 16 vCPUs (AMD EPYC, Intel Xeon)."]}